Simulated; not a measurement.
{"formula": "HfZrAs", "space_group": "P-62m", "property": "plasma frequency and Fermi velocity", "method": {"name": "r²SCAN", "program": "The DFT code and BoltzTraP2 26.3.1", "known_error": "In our tests on 28 metals, its plasma frequencies missed the measured ones by 13% in the median and were mostly too high, most of all in the magnets Fe and FeSn, at 1.7 and 2.6 times the measured."}, "notes": ["BoltzTraP2 interpolated the bands from 666 irreducible k-points. The sums over the Fermi surface are at 300 K, without spin–orbit coupling. The plasma frequency is Drude's, unscreened. All electrons are taken to have one mean free path λ, which isn't calculated. Correlations that make electrons heavier are left out."], "caution": "The crystal's structure or ground state is in some doubt; see the notes after the results.", "values": {"plasma_frequency_eV": 2.28, "rms_fermi_velocity_1e5_m_per_s": 3.04, "resistivity_times_mean_free_path_1e-16_ohm_m2": 30.7, "lowest_plasma_frequency_eV": 1.89, "highest_plasma_frequency_eV": 2.45, "resistivity_times_mean_free_path_along_best_axis_1e-16_ohm_m2": 27.0, "resistivity_times_mean_free_path_along_worst_axis_1e-16_ohm_m2": 42.6}, "structure": {"cell": {"a": 7.273, "c": 3.812}, "sites": [["Hf", "3f", 0.254, 0, 0], ["Zr", "3g", 0.5904, 0, 0.5], ["As", "1b", 0, 0, 0.5], ["As", "2c", "1/3", "2/3", 0]], "relaxed_in": "r²SCAN", "starting_structure": "a calculated one from the Open Quantum Materials Database"}, "ground_state": {"method": "r²SCAN", "program": "dft", "energy_above_hull_meV_per_atom": 39, "magnetic_order": "none"}, "notes_on_the_results": {"notes": ["The plasma frequency is 2.45 eV in the ab plane and 1.89 along c, with a root mean square of 2.28. On their own k-mesh, these sums have 0.42 states per eV and atom at the Fermi level.", "The resistivity times λ is 27.0 × 10⁻¹⁶ Ω m² in the ab plane and 42.6 along c, with a harmonic mean of 30.7.", "The remaining notes are on the crystal's structure and ground state.", "Another structure of this formula, one from Alexandria in space group Pnma, lies 23 meV per atom below the crystal.", "Spin–orbit coupling takes the ground state's density of states at the Fermi level from 0.47 to 0.62 per eV per atom. So large a change may come from a sharp peak, and is then unreliable."]}, "run_times": {"this_property": ["r²SCAN single point with band energies, 2 runs (9 atoms, 360 k-points): 28 s (bands at 56 k-points) and 39 s (bands at 108 k-points) on 4 vCPUs (Intel Xeon).", "r²SCAN single point with band energies, 5 runs (9 atoms, 360 k-points): from 20 s (bands at 666 k-points) to 49 s (bands at 320 k-points) on 16 vCPUs, summing to 2.9 min.", "BoltzTraP2, band interpolation and Boltzmann transport, 4 runs (9 atoms, 5 bands): from 4 s (56 irreducible k-points) to 7 s (666 irreducible k-points) on 4 vCPUs (AMD EPYC), summing to 20 s.", "Together these used 52 vCPU-minutes."]}}